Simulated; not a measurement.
{"formula": "RuP2", "space_group": "Pnnm", "property": "the gap in a hybrid that is tuned to an exact condition in this crystal", "method": {"name": "an optimally tuned hybrid, starting from the crystal as relaxed in r²SCAN", "program": "Our DFT code; Quantum ESPRESSO 7.5 and the patched development version 8.0dev_s227 for the tuning; Wannier90 4.0.3", "run_in": "an optimally tuned hybrid with spin–orbit coupling", "in_general": "It is a PBE-based variant of Wing et al.'s hybrid (arXiv:2012.03278). Exact exchange has a share 1/ε∞ at long range. At short range it is tuned until removing an electron from a valence Wannier function costs its level's depth. Elements beyond Ni bring spin–orbit coupling. On 16 simple solids' measured cells, ours missed measured gaps by 0.13 eV on average, 0.4 at worst, allowing for omitted zero-point motion. Quantum ESPRESSO gives the energies, Wannier90 the function, pydefect the images' term and our DFT code the bands. Our own scripts find the share and the function's level and spread, and take spin–orbit coupling and off-mesh edges from a simpler hybrid.", "caveats": ["With r²SCAN's permittivity in place of a hybrid's, this version's gaps lay 0.1 eV under the published method's on average in 16 solids, and 0.3 eV under at most."]}, "notes": ["The crystal as relaxed in r²SCAN was calculated, with no atom moved, in a hybrid based on PBE whose share of exact exchange changes smoothly with the distance between electrons, from one value to another, and is half-way at 1.3 Å. That distance, set by a range parameter of 0.2 per bohr, is held fixed. Quantum ESPRESSO and Wannier90 tuned the share, and our DFT code gave the bands."], "values": {"band_gap_by_the_optimally_tuned_hybrid_in_eV": 0.79, "excess_of_the_least_direct_gap_over_the_band_gap_by_the_optimally_tuned_hybrid_in_eV": 0.55, "tuned_share_of_exact_exchange_at_short_range_in_%": 9.1, "spread_of_the_Wannier_function_that_it's_tuned_on_in_Å²": 4.59}, "structure": {"cell": {"a": 5.116, "b": 5.902, "c": 2.896}, "sites": [["Ru", "2a", 0, 0, 0], ["P", "4g", 0.1628, 0.3736, 0]], "relaxed_in": "r²SCAN", "starting_structure": "a measured one from the Crystallography Open Database"}, "notes_on_the_results": {"notes": ["At long range the share is 5.7%, the inverse of the electronic permittivity, which by perturbation theory in r²SCAN is 17.4, the mean of the principal values 15.1, 18.1 and 19.0.", "The share at short range was tuned on a Wannier function of the topmost isolated valence bands (7 per formula unit). Of the functions nearest to P, which make up 58% of the levels near the valence top, it had the highest mean level in a first trial. Its centre is 1.14 Å from P and 1.41 Å from Ru, and its spread is 4.59 Å². The functions nearest to Ru make up 42%, and tuning on one of them could move the gap by a few tenths of an eV or more.", "In exact theory, taking an electron out of the highest filled level costs just that level's depth. A solid's bands are too spread out to show whether a hybrid obeys this, so it is asked of the function. In a cell of 48 atoms, with 0.14 eV added for the hole's periodic images, taking the electron out cost 0.01 eV more than the depth at a share of 8%, and 0.17 eV less than the depth at a share of 22%. A straight line through those gives the tuned share, 9.1%. An error of a tenth in the images' term would move that by 1.0 points.", "Band gap in the tuned hybrid, with spin–orbit coupling: 0.79 eV, indirect, from a point near k = (0.49, 0.5, 0.14) to a point near k = (0, 0, 0.22). The least direct gap is 1.34 eV, at a point near k = (0, 0.27, 0.24). Without the coupling the band gap is 0.78 eV. Here k is in the reciprocal axes of the conventional cell."]}, "run_times": {"this_calculation": ["Our DFT code, r²SCAN DFPT permittivity and Born charges with their ground state (6 atoms, 270 k-points, further k-points of its own for the field's response): 14 s on 16 vCPUs (AMD EPYC).", "pydefect, image-charge correction: 2 s on 4 vCPUs (AMD EPYC).", "Our DFT code, PBE-based global hybrid single point (6 atoms, 250 k-points): 27 s on 16 vCPUs (AMD EPYC).", "Our DFT code, PBE-based global hybrid single point with band energies (6 atoms, 250 k-points, bands at 7 k-points): 39 s on 16 vCPUs (AMD EPYC).", "Our DFT code, range-separated hybrid single point (6 atoms, 250 k-points): 23 s on 16 vCPUs (Intel Xeon).", "Our DFT code, r²SCAN+SOC single point with band energies (6 atoms, 144 k-points, with a search for the band edges over many further k-points): 9 s on 16 vCPUs (AMD EPYC).", "Our DFT code, PBE-based global hybrid+SOC single point (6 atoms, 250 k-points): 98 s on 16 vCPUs (AMD EPYC).", "Our DFT code, PBE-based global hybrid+SOC single point with band energies (6 atoms, 250 k-points, bands at 3 k-points): 5.0 min on 16 vCPUs (Intel Xeon)."]}}